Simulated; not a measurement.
{"step": "CH2NCH* → CH2NC* + H*", "face": "NiSi(111)", "about": "Part of a network of reactions for the thermal atomic layer deposition of NiSi on itself. The slab was cut from the crystal at rev-vdW-DF2's lattice (a = 5.156, b = 3.364, c = 5.600 Å), and is 8.2 Å thick, with its lowest 57% of atoms held and Ni and Si outermost. In rev-vdW-DF2 it had the lowest surface energy, by only 1 to 3%, of 39 endings of 9 low-index faces that aren't polar, each in its smallest cell, at chemical potentials midway between those of the film's equilibria with its two neighbouring solids. In rev-vdW-DF2's tests of this slab with Cl, CO and an adatom, a finer k-mesh than the energies' moved an energy of adsorption by up to 0.01 eV (0.8%), a wider cell (where the site was the same) by 0.009 eV (0.7%), and more held layers by 0.03 eV (2.3%), where the percentages are of those energies' mean size.", "method": "Plane-wave PAW DFT in our DFT code. rev-vdW-DF2 made the structures and vibrations, from starts that learned potentials proposed, and r²SCAN+rVV10, optB88-vdW and RPBE are single points on those structures. optB88-vdW is close kin to rev-vdW-DF2, so their agreement shows little, and RPBE has no dispersion, so it binds large fragments too weakly. A star marks what is adsorbed. Each fragment is alone in its cell on a clean face, where a film that grows is crowded and rough. Energies are electronic, with no zero-point energy unless they say so. The slab is Ni42Si48, with its lowest 51 atoms held, in a cell of 1.16 nm² by 25 Å, with a dipole correction. Its k-mesh is 2×2 shifted for structures and 3×3 shifted for energies, which are extrapolated from a Gaussian smearing of 0.2 eV. Each energy had a search for lower electronic states. rev-vdW-DF2's also tested for a magnet, and the other methods have spin only where it found one. Wavenumbers are with the slab held still, so by the reduced mass the stretch of a bond to one of its atoms is too low, by up to about half where that atom is much the lighter. Reactants and products are each at their lowest found, and apart, from runs that aren't among those timed here. Atoms count as bonded within 1.22 times the sum of their covalent radii plus 0.1 Å, and hollows of different stacking aren't told apart.", "search": "The learned potential PET-MAD began 18 scans and 40 guesses with the bonds half made, and refined the lowest, which it also tried at 24 other places. Another learned potential climbed from 32 copies of the lowest tops. DFT tried 1 of the lowest paths, and a lower one may exist. Moves between sites and conformers are taken to be faster than the step. One calculator jumped between all these structures, which is the likely cause of any warning on its trajectory's energy.", "known_errors": ["Against 15 barriers of small molecules on Ru, Rh, Ir and NiAl, derived from measurements (three are those of functionals that match molecular beams, one of them RPBE), the mean absolute error was 0.41 eV (46% of the mean size) in rev-vdW-DF2, 0.50 (55%) in r²SCAN+rVV10, 0.35 (39%) in optB88-vdW and 0.16 (18%) in RPBE. On average rev-vdW-DF2 put the 7 from the gas 0.56 eV (77%) too low, the 5 splittings on the surface 0.29 eV (31%) too low and the 3 recombinations 0.28 eV (22%) too high. In rev-vdW-DF2, 29 differences between them of over 0.2 eV (0.87 on average) were 58% off, and 86% had the right sign. So rev-vdW-DF2 missed our pass mark (0.2 eV and 25%, with differences under 50% off and 85% right in sign). RPBE met it. Trends between faces are barely tested. No measured case had a halogen, a precursor or a large ligand, or was on Mo or a silicide.", "A random 162 steps were searched again on PET-MAD alone, about three times as hard and from another seed. In rev-vdW-DF2 its top was over 0.1 eV lower (about 14% of a typical barrier) in 24, and that much higher in 11. Only 10 of the lower ones were converged saddles that lead to the products, and those were at most 0.5 eV lower.", "As a test of the program alone, VASP made r²SCAN+rVV10 single points on the same structures for 1099 steps of smaller fragments without spin. Its barriers differed from our DFT code's by a mean 0.004 eV (0.6% of their mean size), and by at most 0.03."], "outcome": "The top is a saddle that was converged on DFT's forces, with a negative curvature along its mode. DFT relaxations from its two sides gave the structures before and after it. Those could stop at 0.05 eV/Å, so either may be a shelf and no true minimum.", "top_above_the_reactants_eV": {"rev-vdW-DF2": 1.09, "r²SCAN+rVV10": 1.05, "optB88-vdW": 1.16, "RPBE": 1.16, "range": "0.11 eV, 10% of their mean size (0.11 eV without RPBE)"}, "reaction_energy_eV": {"rev-vdW-DF2": 0.12, "r²SCAN+rVV10": 0.02, "optB88-vdW": 0.12, "RPBE": 0.12, "range": "0.10 eV, of values near zero (0.10 eV without RPBE)", "signs": "too near zero to tell"}, "rates": {"about": "By transition-state theory, at kT/h over the highest in free energy of the top and the two sides, with no tunnelling, diffusion or count of equivalent paths. Where two fragments meet, a constant is per site, and is to be multiplied by both coverages. The adsorbate's atoms vibrate harmonically on a rigid slab, with imaginary modes and those under 50 cm⁻¹ raised to that, which understates the entropy of what is loosely bound.", "°C": [200, 300, 400], "forward": {"rev-vdW-DF2_zero_point_change_to_the_top_eV": -0.15, "rev-vdW-DF2_prefactor_over_the_top_at_300_°C_per_s": "1.3e+13", "log10_rate_constant_per_s": {"rev-vdW-DF2": [3.0, 4.9, 6.1], "r²SCAN+rVV10": [3.5, 5.2, 6.5], "optB88-vdW": [2.3, 4.2, 5.6], "RPBE": [2.3, 4.3, 5.7], "range": [1.2, 1.0, 0.9], "range_without_RPBE": [1.2, 1.0, 0.9]}}, "backward": {"rev-vdW-DF2_zero_point_change_to_the_top_eV": -0.07, "rev-vdW-DF2_prefactor_over_the_top_at_300_°C_per_s": "9.9e+12", "log10_rate_constant_per_s": {"rev-vdW-DF2": [3.3, 5.1, 6.3], "r²SCAN+rVV10": [2.7, 4.6, 5.9], "optB88-vdW": [2.6, 4.4, 5.7], "RPBE": [2.6, 4.5, 5.8], "range": [0.7, 0.7, 0.6], "range_without_RPBE": [0.7, 0.7, 0.6]}}}, "in_rev-vdW-DF2": {"apart": {"CH2NCH*": "C to 1 Ni and 1 Si; N to 1 Si; C to 1 Si", "CH2NC*": "C to 1 Ni and 2 Si; N to 1 Si; C to 1 Si", "H*": "H to 1 Si"}, "along_the_path": {"before": {"eV_against_the_top_on_the_structures_mesh": -1.08, "parting_C1–H2_Å": 1.11, "bonded": "C to 1 Ni and 1 Si; N to 1 Si; C to 1 Si"}, "top": {"eV_against_the_top_on_the_structures_mesh": 0.0, "parting_C1–H2_Å": 1.65, "bonded": "C to 1 Ni and 2 Si; H to 1 Ni; N to 1 Si; C to 1 Si"}, "after": {"eV_against_the_top_on_the_structures_mesh": -0.9, "parting_C1–H2_Å": 3.52, "bonded": "C to 1 Ni and 2 Si; H to 1 Si; N to 1 Si; C to 1 Si"}}, "at_the_top": {"bonds_to_the_slab_Å": {"C1–Si(s)": [1.89, 2.43], "C1–Ni(s)": [1.92], "H2–Ni(s)": [1.56], "N3–Si(s)": [1.86], "C4–Si(s)": [1.95]}, "own_bonds_Å": {"C1–N3": 1.34, "N3–C4": 1.46, "C4–H5": 1.1, "C4–H6": 1.1}, "bader_charge_e": -1.98, "bader_charges_e": {"C1": -0.33, "H2": -0.08, "N3": -1.39, "C4": -0.27, "H5": 0.04, "H6": 0.04}, "work_function_eV": {"clean": 4.92, "with_it": 4.55}, "d_band_centre_of_the_bonded_atoms_when_clean_eV": -2.02, "largest_move_of_a_slab_atom_Å": 0.61, "wavenumbers_cm-1": "878i 218 324 335 389 413 495 548 660 742 932 1109 1160 1315 1396 1603 2946 3017", "structure_Å": "C1 0.00 0.00 0.58; H2 -1.49 0.38 1.18; N3 0.58 -1.08 1.11; C4 1.96 -1.07 1.59; H5 2.12 -1.91 2.28; H6 2.17 -0.11 2.10; Si(s) 0.64 1.55 -0.30; Si(s) -0.12 -2.33 -0.08; Ni(s) -1.72 -0.31 -0.20; Si(s) 3.03 -1.24 -0.03"}}, "run_times": ["a search for a fragment's poses with the learned potential PET-MAD (96 atoms): 698 s on 16 vCPUs (AMD EPYC).", "a search for a step's saddles with the learned potential PET-MAD (96 atoms): 891 s on 16 vCPUs (AMD EPYC).", "rev-vdW-DF2 search for a saddle and its ends in our DFT code, with the learned potential PET-MAD choosing the steps (96 atoms): 777 s on 16 vCPUs (AMD EPYC).", "rev-vdW-DF2 relaxation of a slab in our DFT code (90 atoms): 40 s on 16 vCPUs (AMD EPYC).", "rev-vdW-DF2 single point on a slab in our DFT code, with a search for lower electronic states, 3 runs (90 to 96 atoms): 27 to 336 s each on 16 vCPUs (AMD EPYC).", "r²SCAN+rVV10 single point on a slab in our DFT code, with a search for lower electronic states, 2 runs (90 to 96 atoms): 126 to 252 s each on 16 vCPUs (AMD EPYC).", "optB88-vdW single point on a slab in our DFT code, with a search for lower electronic states, 2 runs (90 to 96 atoms): 44 to 74 s each on 16 vCPUs (AMD EPYC).", "RPBE single point on a slab in our DFT code, with a search for lower electronic states, 2 runs (90 to 96 atoms): 29 to 64 s each on 16 vCPUs (AMD EPYC).", "searches for saddles and their ends with a learned potential, and not DFT (96 atoms): 7 s on one shared H100.", "rev-vdW-DF2 force constants of an adsorbate by finite differences in our DFT code (96 atoms): 747 s on 16 vCPUs (AMD EPYC)."]}